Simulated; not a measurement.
{"formula": "CaNiIrP2", "space_group": "I-4m2", "property": "plasma frequency and Fermi velocity", "method": {"name": "r²SCAN", "program": "The DFT code and BoltzTraP2 26.3.1", "known_error": "In our tests on 28 metals, its plasma frequencies missed the measured ones by 13% in the median and were mostly too high, most of all in the magnets Fe and FeSn, at 1.7 and 2.6 times the measured."}, "notes": ["BoltzTraP2 interpolated the bands from 264 irreducible k-points. The sums over the Fermi surface are at 300 K, without spin–orbit coupling. The plasma frequency is Drude's, unscreened. All electrons are taken to have one mean free path λ, which isn't calculated. Correlations that make electrons heavier are left out."], "structure": {"cell": {"a": 3.97, "c": 9.558}, "sites": [["Ca", "2a", 0, 0, 0], ["Ni", "2c", 0, 0.5, 0.25], ["Ir", "2d", 0, 0.5, 0.75], ["P", "4e", 0, 0, 0.3799]], "relaxed_in": "r²SCAN", "starting_structure": "a calculated one from the Alexandria database"}, "values": {"plasma_frequency_eV": 3.46, "rms_fermi_velocity_1e5_m_per_s": 3.37, "resistivity_times_mean_free_path_1e-16_ohm_m2": 16.3, "lowest_plasma_frequency_eV": 3.04, "highest_plasma_frequency_eV": 4.18, "resistivity_times_mean_free_path_along_best_axis_1e-16_ohm_m2": 11.6, "resistivity_times_mean_free_path_along_worst_axis_1e-16_ohm_m2": 20.5}, "ground_state": {"method": "r²SCAN", "program": "dft", "energy_above_hull_meV_per_atom": 122, "magnetic_order": "none"}, "notes_on_the_results": {"notes": ["The plasma frequency is 3.04 eV in the ab plane and 4.18 along c, with a root mean square of 3.46. On their own k-mesh, these sums have 0.61 states per eV and atom at the Fermi level.", "The resistivity times λ is 20.5 × 10⁻¹⁶ Ω m² in the ab plane and 11.6 along c, with a harmonic mean of 16.3."]}, "run_times": {"this_property": ["r²SCAN single point with band energies, 3 runs (5 atoms, 576 k-points): from 13 s (bands at 100 k-points) to 32 s (bands at 320 k-points) on 4 vCPUs (Intel Xeon), summing to 74 s.", "BoltzTraP2, band interpolation and Boltzmann transport, 2 runs (5 atoms, 4 bands): 5 s (100 irreducible k-points) and 6 s (264 irreducible k-points) on 4 vCPUs (Intel Xeon).", "Together these used 5.7 vCPU-minutes."]}}